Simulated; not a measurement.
{"formula": "Ca(SCN)2·4H2O", "space_group": "P3_221", "property": "lattice thermal conductivity", "of": {"temperature_K": 300}, "method": {"name": "the phonons' Boltzmann equation with three-phonon, four-phonon and isotope scattering, and wave-like tunnelling between branches, on forces from r²SCAN+rVV10", "program": "The DFT code, phono3py 4.13 and FourPhonon 1.3, with our own scripts for the force constants", "known_error": "In our tests near 300 K, some in PBEsol, crystals that were too anharmonic for this method or had imaginary modes came out at 0.3 to 4 times the measured value."}, "notes": ["An element's sites are numbered in the order in which the structure lists them.", "Wavevectors q are in the reciprocal axes of the conventional cell.", "The remaining notes are on the crystal's structure and ground state.", "The gap in r²SCAN+rVV10 is typically 20 to 30% too narrow, by our tests."], "caution": "Some of these results are doubtful; see the notes after them.", "structure": {"cell": {"a": 7.843, "c": 12.481}, "sites": [["Ca", "3a", 0.0017, 0, "2/3"], ["C", "6c", 0.2216, 0.7418, 0.782], ["O", "6c", 0.0154, 0.8167, 0.493], ["O", "6c", 0.0203, 0.3152, 0.6772], ["N", "6c", 0.1358, 0.7986, 0.7303], ["H", "6c", 0.0785, 0.423, 0.9622], ["H", "6c", 0.1002, 0.7917, 0.1552], ["H", "6c", 0.1159, 0.4331, 0.639], ["H", "6c", 0.1244, 0.7898, 0.4965], ["S", "6c", 0.3249, 0.66, 0.1915]], "relaxed_in": "r²SCAN+rVV10", "starting_structure": "a measured one from the Crystallography Open Database"}, "values": {"conductivity_W_per_m_K": null}, "ground_state": {"method": "r²SCAN+rVV10", "program": "dft", "energy_above_hull_meV_per_atom": 120, "magnetic_order": "none"}, "notes_on_the_results": {"notes": ["The conductivity isn't settled, since the calculation gives its phonons a mean width of 43.4% of their frequencies, counting none as over 100%, which is too wide for the method, whose limit is 8%. That width may be the method's error, since the crystal has stiff bonds, with phonons up to 3619 cm⁻¹, and where such bonds swing, as in a molecular ion, this method can overstate four-phonon scattering. Without four-phonon scattering, whose calculated rates are unsure once they are so high, the mean width would be 5.6%. The fitted force constants give no imaginary phonon.", "Much of the heat would pass by tunnelling between modes, which this method overestimates in a crystal of weakly bound layers, chains or molecules. The solution itself came to 1.43 W/(m K), as a mean over directions. That and the figures below may be far off, and count as no values. In our tests, crystals that were too anharmonic mostly came out at 0.4 to 0.9 times their measured conductivities, but CuI at 4 times. The force constants were fitted to the forces in 48 randomly displaced supercells, with Born charges found by perturbation theory with r²SCAN.", "By direction, the solution came to 1.66 W/(m K) in the plane of a and b, and 0.96 along c. The lowest isn't settled, since much of it is tunnelling between modes, which this method overestimates across weakly bound layers or chains. The middle principal value, 1.66, may be too high, since 95% of it is tunnelling between modes, which this method overestimates across weakly bound chains or molecules.", "The heat capacity is 2.11 MJ/(m³ K). In displacements as large as classical thermal motion's, the cubic forces are 20% of the harmonic ones. The strongest bonds set that figure, which says little of a loosely held atom. Over all the modes, most of which carry little heat, the phonons' widths are on average 43.4% of their frequencies, and would be 5.6% without four-phonon scattering. Four-phonon collisions make 73% of the scattering of those that carry the heat.", "Half of the heat is carried by phonons below 41 cm⁻¹, and nine tenths below 77, in a spectrum that reaches 3619 and whose widest gap runs from 2170 to 3479. Half is carried by free paths of over 2.6 nm, in modes that hold 0.39% of the heat capacity. Half is carried by phonons that are faster than 2.5 km/s, and half by those that live longer than 1.5 ps. These medians follow whichever modes still carry the heat, so more scattering can raise them.", "By frequency, in steps of 20 cm⁻¹ from zero, the shares of the heat are 4, 43, 39, 4, 2, 1, 1 and 1%, with 4% above 160. By branch, counted from the lowest at each wavevector, the first 6 carry 16, 27, 27, 5, 14 and 1%, and the other 165 together 11%.", "These are the 8 modes with the largest shares of the heat on this mesh of 75 wavevectors, each with its number of equivalent wavevectors, its frequency, speed and lifetime, and their joint share: branch 3 at q = (1/5, 0, 0), ×6, 42 cm⁻¹, 3.4 km/s, 1.5 ps, 15.8%; branch 2 at q = (1/5, 0, 0), ×6, 27 cm⁻¹, 2.6 km/s, 1.7 ps, 10.2%; branch 3 at q = (0, 0, 1/3), ×2, 40 cm⁻¹, 4.2 km/s, 1.5 ps, 8.1%; branch 5 at q = (1/5, 0, 1/3), ×6, 60 cm⁻¹, 3.6 km/s, 0.66 ps, 6.4%; branch 2 at q = (0, 0, 1/3), ×2, 25 cm⁻¹, 2.9 km/s, 2.1 ps, 5.4%; branch 2 at q = (0, 1/5, 1/3), ×6, 30 cm⁻¹, 2.2 km/s, 1.5 ps, 5.4%; branch 5 at q = (0, 1/5, 1/3), ×6, 57 cm⁻¹, 2.9 km/s, 0.79 ps, 5.1%; branch 1 at q = (1/5, 0, 0), ×6, 19 cm⁻¹, 1.8 km/s, 1.6 ps, 4.2%. The modes nearest Γ also stand for the longer waves that the mesh misses, so their shares, and those of the lowest frequencies, depend on the mesh. The four-phonon rates are sampled at random, so the lifetime and share of a mode that is scattered mostly that way can be far off.", "It would be 24% higher without four-phonon scattering, the same with one isotope of each element, and the same by relaxation times, which treat every collision as resisting the flow. Tunnelling between modes gives 93% of it, or 1.3 W/(m K), which is left out of the shares of the heat above. Our own correction for the longest sound waves, which phono3py's mesh samples poorly, gives 2% of the conductivity. In grains of 100 nm, whose walls scatter every phonon, it is 1.43 W/(m K), or 100% as much. That includes 1.3 W/(m K) of tunnelling, which was calculated again with the walls' scattering added to the modes' widths. Of the heat in those grains, tunnelling aside, half is carried below 41 cm⁻¹ and nine tenths below 80, and the lowest three branches carry 69%. Tunnelling isn't calculated again for the mean values without four-phonon scattering and with one isotope of each element, but is held at 1.3 W/(m K).", "By the fitted force constants, the lowest optical mode at Γ is 61 cm⁻¹, moving the atoms mostly perpendicular to c, with 38% of its kinetic energy on N, 18% on S, 18% on C, 13% on O (10% on O1) and 11% on Ca; and the lowest mode of the waves that double the cell, at M, is 35 cm⁻¹, moving the atoms mostly perpendicular to c, with 27% of its kinetic energy on O (15% on O1 and 13% on O2), 24% on S, 24% on Ca and 14% on N. Under 40 cm⁻¹ the fit can be off by tens of cm⁻¹, and can hide a weak instability. A mode can be low because its atoms are heavy, so these shares needn't show which atom is held most loosely.", "At 300 K its phonons are strongly damped. Heat then also shifts their frequencies, which is left out, and can change the value by a third or more. The widths and the four-phonon share may be too high, and the conductivity too low, since the crystal has stiff bonds, with phonons up to 3619 cm⁻¹, and where such bonds swing, as in a molecular ion, this method can overstate four-phonon scattering. Hydrogen's zero-point motion is large, and its effect on the force constants is left out. In our test, r²SCAN gave LiH 1.5 times its measured conductivity, and NaH 3 times a pressed pellet's.", "A separate calculation of its harmonic spectrum, by frozen waves, found no imaginary mode at its own wavevectors."]}, "run_times": {"this_property": ["Drawing of randomly displaced supercells: 7 s on 4 vCPUs (AMD EPYC).", "r²SCAN+rVV10 single point, 52 runs: from 7 s (171 atoms, 1 k-point) to 80 s (285 atoms, 4 k-points) on 16 vCPUs, summing to 21 min.", "r²SCAN DFPT permittivity and Born charges with their ground state (57 atoms, 18 k-points, further k-points of its own for the field's response): 44 s on 16 vCPUs (Intel Xeon).", "phono3py and FourPhonon, phonon Boltzmann transport with three-phonon scattering and randomly sampled four-phonon processes, after a fit of force constants to given forces (57 atoms, 75 three-phonon q-points): 12 min on 16 vCPUs (AMD EPYC).", "Together these used 9.2 vCPU-hours."]}}